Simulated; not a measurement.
{"series": "Metals through monolayer 1H-MoTe₂ with no defect", "what_changes": "the metal", "about": "These values are gathered from the members' own records, and the series may have further members that aren't given here. A pair of members is compared in the methods that have both. The methods disagree on it if two put it in opposite orders, each by more than any stated margin, and it's otherwise too close to tell if one is within that margin. Signs are counted likewise. A percentage is null where the mean size is within the margin. Agreement between methods doesn't show that they're right.", "quantities": [{"quantity": "the barrier for one neutral atom to pass through, from where it lands on the upper face (0 where it falls into the opening; a low one can hide a deep trap, as it leaves out the energy to get away), in eV", "methods_and_checks": ["Plane-wave PAW DFT in our DFT code, on a neutral, free-standing sheet. r²SCAN+rVV10 (in TaS₂ and NbS₂, rev-vdW-DF2) relaxed the minima and paths, which the learned potential PET-MAD-S 1.6 proposed, and the other functionals are single points at its structures. The barriers are unchecked, as we found no measured one for a metal's passage through a known opening. Against related measurements, mostly on supported sheets or bulk crystals, r²SCAN+rVV10 missed two of our marks. Taking a top under the free atom's energy plus 0.3 eV as passable, it gave 4 of 5 reported outcomes (3 of them inferred with DFT's help), but not the only one that was blocked, Au at bilayer silica. For K on graphene it gave a binding 46% (0.46 eV) stronger, and a height just over 7% lower, than those on graphite, against marks of 25% and 7%. It met our marks on 6 bond lengths in graphene's holes (1.2% off on average; 4 are EXAFS fits of N-doped carbon powders) and on adatoms' sites and magnetism (5 of 6 right, but not Co's site). The search can miss a lower path or minimum. A second one, with other random starts and twice the effort, moved 5 of 58 random cases' barriers by over 0.1 eV: one down by 0.4 eV (53%), and four up by 8 to 14%. Another learned potential led DFT to a barrier over 0.1 eV lower in 2 of 27 (by 4 to 5%), and to such a deeper minimum in 1 of 28 (by 7% of its binding). Cells about twice as large moved 10 barriers by 0.05 eV on average (1.5% of their mean, but 45% of the smallest), and their binding energies by up to 7%, though the cases that depend most on the k-mesh weren't among them. In 4 cases VASP, on the same structures, differed by up to 0.02 eV in the barrier (at most 8%) and up to 0.13 eV in the binding energy (29% of that one)."], "members": [{"member": "Li", "r²SCAN+rVV10": 1.5, "HSE06+rVV10": 1.34, "rev-vdW-DF2": 1.48, "RPBE": 1.39}, {"member": "Na", "r²SCAN+rVV10": 3.5, "HSE06+rVV10": 3.26, "rev-vdW-DF2": 3.52, "RPBE": 3.51}, {"member": "Mg", "r²SCAN+rVV10": 1.89, "HSE06+rVV10": 1.74, "rev-vdW-DF2": 2.42, "RPBE": 2.4}, {"member": "Al", "note": "A trap lies on the path, out of which the atom has to climb about 2.1 eV in r²SCAN+rVV10, more than the barrier from above.", "r²SCAN+rVV10": 1.46, "HSE06+rVV10": 1.64, "rev-vdW-DF2": 1.6, "RPBE": 1.54}, {"member": "K", "r²SCAN+rVV10": 5.5, "HSE06+rVV10": 5.15, "rev-vdW-DF2": 5.37, "RPBE": 5.59}, {"member": "Ca", "note": "In r²SCAN+rVV10 the cell's moment is 2 μB at the upper landing and 0 at the top, so the barrier assumes that the spin changes freely on the way.", "r²SCAN+rVV10": 1.9, "HSE06+rVV10": 1.65, "RPBE": 2.07}, {"member": "Sc", "note": "A trap lies on the path, out of which the atom has to climb about 2.6 eV in r²SCAN+rVV10, more than the barrier from above. In r²SCAN+rVV10 the cell's moment is 3 μB at the upper landing and 1 at the top, so the barrier assumes that the spin changes freely on the way.", "r²SCAN+rVV10": 0.7, "HSE06+rVV10": 0.5, "rev-vdW-DF2": 0.68, "RPBE": 0.75}, {"member": "Ti", "note": "A trap lies on the path, out of which the atom has to climb about 3.4 eV in r²SCAN+rVV10, more than the barrier from above. In r²SCAN+rVV10 the cell's moment is 4 μB at the upper landing and 0 at the top, so the barrier assumes that the spin changes freely on the way.", "r²SCAN+rVV10": 0.76, "HSE06+rVV10": 0.86, "rev-vdW-DF2": 0.37, "RPBE": 0.56}, {"member": "V", "note": "A trap lies on the path, out of which the atom has to climb about 2.6 eV in r²SCAN+rVV10, more than the barrier from above. In r²SCAN+rVV10 the cell's moment is 5 μB at the upper landing and 3 at the top, so the barrier assumes that the spin changes freely on the way.", "rev-vdW-DF2": 0.87, "RPBE": 0.93}, {"member": "Cr", "note": "A trap lies on the path, out of which the atom has to climb about 2.5 eV in r²SCAN+rVV10, more than the barrier from above. In r²SCAN+rVV10 the cell's moment is 6 μB at the upper landing and 4 at the top, so the barrier assumes that the spin changes freely on the way. The top is a crossing of two electronic states, and not a smooth saddle. Other functionals would put that crossing elsewhere, so their single points there are probably too low.", "r²SCAN+rVV10": 1.51, "HSE06+rVV10": 1.4, "rev-vdW-DF2": 1.26, "RPBE": 1.48}, {"member": "Mn", "note": "A trap lies on the path, out of which the atom has to climb about 2.6 eV in r²SCAN+rVV10, more than the barrier from above.", "r²SCAN+rVV10": 1.03, "HSE06+rVV10": 1.13, "rev-vdW-DF2": 0.66, "RPBE": 0.82}, {"member": "Fe", "note": "A trap lies on the path, out of which the atom has to climb about 2.6 eV in r²SCAN+rVV10, more than the barrier from above. In r²SCAN+rVV10 the cell's moment is 4 μB at the upper landing and 2 at the top, so the barrier assumes that the spin changes freely on the way.", "r²SCAN+rVV10": 0.76, "HSE06+rVV10": 0.45, "rev-vdW-DF2": 0.81, "RPBE": 0.8}, {"member": "Co", "note": "A trap lies on the path, out of which the atom has to climb about 1.5 eV in r²SCAN+rVV10, more than the barrier from above.", "r²SCAN+rVV10": 0.91, "HSE06+rVV10": 1.29, "rev-vdW-DF2": 0.71, "RPBE": 0.79}, {"member": "Ni", "r²SCAN+rVV10": 0.33, "HSE06+rVV10": 0.28, "rev-vdW-DF2": 0.3, "RPBE": 0.29}, {"member": "Cu", "note": "A trap lies on the path, out of which the atom has to climb about 1.0 eV in r²SCAN+rVV10, more than the barrier from above.", "r²SCAN+rVV10": 0.59, "HSE06+rVV10": 0.51, "rev-vdW-DF2": 0.66, "RPBE": 0.7}, {"member": "Zn", "r²SCAN+rVV10": 1.83, "HSE06+rVV10": 1.85, "rev-vdW-DF2": 2.28, "RPBE": 2.43}, {"member": "Ga", "r²SCAN+rVV10": 2.08, "HSE06+rVV10": 2.2, "rev-vdW-DF2": 2.24, "RPBE": 2.27}, {"member": "Sr", "note": "In r²SCAN+rVV10 the cell's moment is 2 μB at the upper landing and 0 at the top, so the barrier assumes that the spin changes freely on the way.", "r²SCAN+rVV10": 2.94, "HSE06+rVV10": 2.6, "rev-vdW-DF2": 2.98, "RPBE": 3.13}, {"member": "Y", "note": "A trap lies on the path, out of which the atom has to climb about 2.2 eV in r²SCAN+rVV10, more than the barrier from above. In r²SCAN+rVV10 the cell's moment is 3 μB at the upper landing and 1 at the top, so the barrier assumes that the spin changes freely on the way.", "r²SCAN+rVV10": 0.87, "HSE06+rVV10": 0.24, "rev-vdW-DF2": 1.07, "RPBE": 1.19}, {"member": "Zr", "note": "A trap lies on the path, out of which the atom has to climb about 3.8 eV in r²SCAN+rVV10, more than the barrier from above. In r²SCAN+rVV10 the cell's moment is 4 μB at the upper landing and 2 at the top, so the barrier assumes that the spin changes freely on the way. The top is a crossing of two electronic states, and not a smooth saddle. Other functionals would put that crossing elsewhere, so their single points there are probably too low.", "r²SCAN+rVV10": 0.5, "HSE06+rVV10": 0.39, "rev-vdW-DF2": 0.28, "RPBE": 0.47}, {"member": "Nb", "note": "A trap lies on the path, out of which the atom has to climb about 3.9 eV in r²SCAN+rVV10, more than the barrier from above. In r²SCAN+rVV10 the cell's moment is 5 μB at the upper landing and 1 at the top, so the barrier assumes that the spin changes freely on the way. The top is a crossing of two electronic states, and not a smooth saddle. Other functionals would put that crossing elsewhere, so their single points there are probably too low.", "r²SCAN+rVV10": 0.78, "HSE06+rVV10": 0.72, "rev-vdW-DF2": 0.38, "RPBE": 0.66}, {"member": "Mo", "note": "A trap lies on the path, out of which the atom has to climb about 4.0 eV in r²SCAN+rVV10, more than the barrier from above. In r²SCAN+rVV10 the cell's moment is 6 μB at the upper landing and 4 at the top, so the barrier assumes that the spin changes freely on the way.", "r²SCAN+rVV10": 1.07, "HSE06+rVV10": 1.02, "rev-vdW-DF2": 0.71, "RPBE": 0.95}, {"member": "Ru", "note": "A trap lies on the path, out of which the atom has to climb about 2.1 eV in r²SCAN+rVV10, more than the barrier from above.", "r²SCAN+rVV10": 0.66, "HSE06+rVV10": 0.83, "rev-vdW-DF2": 0.51, "RPBE": 0.65}, {"member": "Rh", "note": "A trap lies on the path, out of which the atom has to climb about 1.9 eV in r²SCAN+rVV10, more than the barrier from above.", "r²SCAN+rVV10": 0.82, "HSE06+rVV10": 0.98, "rev-vdW-DF2": 0.79, "RPBE": 0.9}, {"member": "Pd", "r²SCAN+rVV10": 1.03, "HSE06+rVV10": 1.05, "rev-vdW-DF2": 0.99, "RPBE": 1.25}, {"member": "Cd", "note": "In r²SCAN+rVV10 the cell's moment is 0 μB at the upper landing and 2 at the top, so the barrier assumes that the spin changes freely on the way.", "r²SCAN+rVV10": 3.1, "HSE06+rVV10": 3.06, "rev-vdW-DF2": 3.06, "RPBE": 3.01}, {"member": "In", "r²SCAN+rVV10": 2.99, "HSE06+rVV10": 2.58, "rev-vdW-DF2": 3.19, "RPBE": 3.34}, {"member": "Sn", "note": "A trap lies on the path, out of which the atom has to climb about 2.5 eV in r²SCAN+rVV10, more than the barrier from above. In r²SCAN+rVV10 the cell's moment is 2 μB at the upper landing and 0 at the top, so the barrier assumes that the spin changes freely on the way. The top is a crossing of two electronic states, and not a smooth saddle. Other functionals would put that crossing elsewhere, so their single points there are probably too low.", "r²SCAN+rVV10": 2.36, "HSE06+rVV10": 2.02, "rev-vdW-DF2": 2.42, "RPBE": 2.53}, {"member": "Sb", "r²SCAN+rVV10": 2.88, "HSE06+rVV10": 2.4, "rev-vdW-DF2": 2.8, "RPBE": 3.05}, {"member": "Cs", "r²SCAN+rVV10": 7.36, "HSE06+rVV10": 6.67, "rev-vdW-DF2": 7.16, "RPBE": 7.61}, {"member": "Hf", "note": "A trap lies on the path, out of which the atom has to climb about 4.3 eV in r²SCAN+rVV10, more than the barrier from above. In r²SCAN+rVV10 the cell's moment is 4 μB at the upper landing and 2 at the top, so the barrier assumes that the spin changes freely on the way. The top is a crossing of two electronic states, and not a smooth saddle. Other functionals would put that crossing elsewhere, so their single points there are probably too low.", "r²SCAN+rVV10": 0.39, "HSE06+rVV10": 0.37, "rev-vdW-DF2": 0.24, "RPBE": 0.32}, {"member": "Ta", "note": "A trap lies on the path, out of which the atom has to climb about 4.6 eV in r²SCAN+rVV10, more than the barrier from above. In r²SCAN+rVV10 the cell's moment is 5 μB at the upper landing and 3 at the top, so the barrier assumes that the spin changes freely on the way. The top is a crossing of two electronic states, and not a smooth saddle. Other functionals would put that crossing elsewhere, so their single points there are probably too low.", "r²SCAN+rVV10": 0.41, "HSE06+rVV10": 0.3, "rev-vdW-DF2": 0.27, "RPBE": 0.37}, {"member": "W", "note": "A trap lies on the path, out of which the atom has to climb about 4.5 eV in r²SCAN+rVV10, more than the barrier from above. In r²SCAN+rVV10 the cell's moment is 6 μB at the upper landing and 4 at the top, so the barrier assumes that the spin changes freely on the way.", "r²SCAN+rVV10": 0.37, "HSE06+rVV10": 0.31, "rev-vdW-DF2": 0.12, "RPBE": 0.31}, {"member": "Re", "note": "A trap lies on the path, out of which the atom has to climb about 3.8 eV in r²SCAN+rVV10, more than the barrier from above.", "r²SCAN+rVV10": 0.02, "HSE06+rVV10": 0.04, "rev-vdW-DF2": 0.0, "RPBE": 0.02}, {"member": "Ir", "note": "A trap lies on the path, out of which the atom has to climb about 2.4 eV in r²SCAN+rVV10, more than the barrier from above.", "r²SCAN+rVV10": 0.31, "HSE06+rVV10": 0.43, "rev-vdW-DF2": 0.29, "RPBE": 0.36}, {"member": "Pt", "note": "A trap lies on the path, out of which the atom has to climb about 1.3 eV in r²SCAN+rVV10, more than the barrier from above.", "r²SCAN+rVV10": 0.93, "HSE06+rVV10": 0.99, "rev-vdW-DF2": 0.87, "RPBE": 0.9}, {"member": "Au", "r²SCAN+rVV10": 1.95, "HSE06+rVV10": 1.73, "rev-vdW-DF2": 2.25, "RPBE": 2.45}, {"member": "Pb", "r²SCAN+rVV10": 3.58, "HSE06+rVV10": 2.82, "rev-vdW-DF2": 3.65, "RPBE": 4.05}, {"member": "Bi", "note": "In r²SCAN+rVV10 the cell's moment is 3 μB at the upper landing and 1 at the top, so the barrier assumes that the spin changes freely on the way.", "r²SCAN+rVV10": 2.23, "HSE06+rVV10": 2.71, "rev-vdW-DF2": 1.85, "RPBE": 1.5}]}, {"quantity": "the atom's binding energy in the deepest minimum that was found at the opening with the sheet's atoms in their places, from the free atom (positive where it binds), in eV", "methods_and_checks": ["Plane-wave PAW DFT in our DFT code, on a neutral, free-standing sheet. r²SCAN+rVV10 (in TaS₂ and NbS₂, rev-vdW-DF2) relaxed the minima and paths, which the learned potential PET-MAD-S 1.6 proposed, and the other functionals are single points at its structures. The barriers are unchecked, as we found no measured one for a metal's passage through a known opening. Against related measurements, mostly on supported sheets or bulk crystals, r²SCAN+rVV10 missed two of our marks. Taking a top under the free atom's energy plus 0.3 eV as passable, it gave 4 of 5 reported outcomes (3 of them inferred with DFT's help), but not the only one that was blocked, Au at bilayer silica. For K on graphene it gave a binding 46% (0.46 eV) stronger, and a height just over 7% lower, than those on graphite, against marks of 25% and 7%. It met our marks on 6 bond lengths in graphene's holes (1.2% off on average; 4 are EXAFS fits of N-doped carbon powders) and on adatoms' sites and magnetism (5 of 6 right, but not Co's site). The search can miss a lower path or minimum. A second one, with other random starts and twice the effort, moved 5 of 58 random cases' barriers by over 0.1 eV: one down by 0.4 eV (53%), and four up by 8 to 14%. Another learned potential led DFT to a barrier over 0.1 eV lower in 2 of 27 (by 4 to 5%), and to such a deeper minimum in 1 of 28 (by 7% of its binding). Cells about twice as large moved 10 barriers by 0.05 eV on average (1.5% of their mean, but 45% of the smallest), and their binding energies by up to 7%, though the cases that depend most on the k-mesh weren't among them. In 4 cases VASP, on the same structures, differed by up to 0.02 eV in the barrier (at most 8%) and up to 0.13 eV in the binding energy (29% of that one)."], "members": [{"member": "Li", "r²SCAN+rVV10": 1.49, "HSE06+rVV10": 1.6, "rev-vdW-DF2": 1.33, "RPBE": 1.02}, {"member": "Na", "r²SCAN+rVV10": 1.11, "HSE06+rVV10": 1.17, "rev-vdW-DF2": 0.83, "RPBE": 0.53}, {"member": "Mg", "r²SCAN+rVV10": 0.35, "HSE06+rVV10": 0.38, "rev-vdW-DF2": 0.28, "RPBE": 0.01}, {"member": "Al", "note": "In its deepest minimum the guest has taken the site of one Mo, which it has pushed 1.8 Å away. That minimum still counts, as that atom keeps at least half of its bonds.", "r²SCAN+rVV10": 2.01, "HSE06+rVV10": 2.56, "rev-vdW-DF2": 1.57, "RPBE": 1.15}, {"member": "K", "r²SCAN+rVV10": 1.51, "HSE06+rVV10": 1.56, "rev-vdW-DF2": 1.2, "RPBE": 0.82}, {"member": "Ca", "r²SCAN+rVV10": 1.39, "HSE06+rVV10": 1.39, "rev-vdW-DF2": 0.95, "RPBE": 0.46}, {"member": "Sc", "note": "In its deepest minimum the guest has taken the site of one Mo, which it has pushed 1.9 Å away. That minimum still counts, as that atom keeps at least half of its bonds.", "r²SCAN+rVV10": 3.66, "HSE06+rVV10": 3.9, "rev-vdW-DF2": 3.45, "RPBE": 2.73}, {"member": "Ti", "note": "In its deepest minimum the guest has taken the site of one Mo, which it has pushed 1.9 Å away. That minimum still counts, as that atom keeps at least half of its bonds.", "r²SCAN+rVV10": 4.39, "HSE06+rVV10": 4.58, "rev-vdW-DF2": 4.78, "RPBE": 3.98}, {"member": "V", "r²SCAN+rVV10": 4.04, "HSE06+rVV10": 3.89, "rev-vdW-DF2": 4.52, "RPBE": 3.63}, {"member": "Cr", "note": "The top is a crossing of two electronic states, and not a smooth saddle. Other functionals would put that crossing elsewhere, so their single points there are probably too low.", "r²SCAN+rVV10": 2.14, "HSE06+rVV10": 1.83, "rev-vdW-DF2": 2.73, "RPBE": 1.88}, {"member": "Mn", "r²SCAN+rVV10": 2.43, "HSE06+rVV10": 1.84, "rev-vdW-DF2": 2.87, "RPBE": 2.06}, {"member": "Fe", "r²SCAN+rVV10": 3.47, "HSE06+rVV10": 2.69, "rev-vdW-DF2": 3.73, "RPBE": 2.83}, {"member": "Co", "r²SCAN+rVV10": 3.44, "HSE06+rVV10": 2.48, "rev-vdW-DF2": 3.89, "RPBE": 2.92}, {"member": "Ni", "r²SCAN+rVV10": 3.95, "HSE06+rVV10": 3.1, "rev-vdW-DF2": 4.03, "RPBE": 3.11}, {"member": "Cu", "r²SCAN+rVV10": 2.14, "HSE06+rVV10": 1.68, "rev-vdW-DF2": 1.58, "RPBE": 0.84}, {"member": "Zn", "r²SCAN+rVV10": 0.21, "HSE06+rVV10": 0.25, "rev-vdW-DF2": 0.14, "RPBE": -0.13}, {"member": "Ga", "r²SCAN+rVV10": 1.39, "HSE06+rVV10": 1.64, "rev-vdW-DF2": 1.24, "RPBE": 0.76}, {"member": "Sr", "r²SCAN+rVV10": 1.42, "HSE06+rVV10": 1.49, "rev-vdW-DF2": 0.93, "RPBE": 0.42}, {"member": "Y", "note": "In its deepest minimum the guest has taken the site of one Mo, which it has pushed 2.0 Å away. That minimum still counts, as that atom keeps at least half of its bonds.", "r²SCAN+rVV10": 3.28, "HSE06+rVV10": 3.94, "rev-vdW-DF2": 3.03, "RPBE": 2.2}, {"member": "Zr", "note": "In its deepest minimum the guest has taken the site of one Mo, which it has pushed 2.0 Å away. That minimum still counts, as that atom keeps at least half of its bonds. The top is a crossing of two electronic states, and not a smooth saddle. Other functionals would put that crossing elsewhere, so their single points there are probably too low.", "r²SCAN+rVV10": 5.41, "HSE06+rVV10": 6.34, "rev-vdW-DF2": 5.65, "RPBE": 4.68}, {"member": "Nb", "note": "In its deepest minimum the guest has taken the site of one Mo, which it has pushed 2.0 Å away. That minimum still counts, as that atom keeps at least half of its bonds. The top is a crossing of two electronic states, and not a smooth saddle. Other functionals would put that crossing elsewhere, so their single points there are probably too low.", "r²SCAN+rVV10": 5.23, "HSE06+rVV10": 5.92, "rev-vdW-DF2": 5.65, "RPBE": 4.53}, {"member": "Mo", "note": "In its deepest minimum the guest has opened a bond of the sheet, and pushed one Mo 1.7 Å from its site. That minimum still counts, as each atom keeps at least half of its bonds.", "r²SCAN+rVV10": 3.81, "HSE06+rVV10": 4.42, "rev-vdW-DF2": 4.56, "RPBE": 3.27}, {"member": "Ru", "note": "In its deepest minimum the guest has opened a bond of the sheet, and pushed one Mo 1.6 Å from its site. That minimum still counts, as each atom keeps at least half of its bonds.", "r²SCAN+rVV10": 4.38, "HSE06+rVV10": 4.54, "rev-vdW-DF2": 4.81, "RPBE": 3.5}, {"member": "Rh", "note": "In its deepest minimum the guest has opened a bond of the sheet, and pushed one Mo 1.6 Å from its site. That minimum still counts, as each atom keeps at least half of its bonds.", "r²SCAN+rVV10": 4.06, "HSE06+rVV10": 4.14, "rev-vdW-DF2": 4.33, "RPBE": 3.05}, {"member": "Pd", "r²SCAN+rVV10": 2.87, "HSE06+rVV10": 2.51, "rev-vdW-DF2": 2.53, "RPBE": 1.76}, {"member": "Cd", "r²SCAN+rVV10": 0.25, "HSE06+rVV10": 0.28, "rev-vdW-DF2": 0.17, "RPBE": -0.14}, {"member": "In", "r²SCAN+rVV10": 1.27, "HSE06+rVV10": 1.45, "rev-vdW-DF2": 1.15, "RPBE": 0.6}, {"member": "Sn", "note": "In r²SCAN+rVV10 a minimum with an atom of the sheet out of its place lies 0.29 eV deeper. The top is a crossing of two electronic states, and not a smooth saddle. Other functionals would put that crossing elsewhere, so their single points there are probably too low.", "r²SCAN+rVV10": 1.2, "HSE06+rVV10": 1.23, "rev-vdW-DF2": 1.17, "RPBE": 0.7}, {"member": "Sb", "r²SCAN+rVV10": 0.41, "HSE06+rVV10": 0.49, "rev-vdW-DF2": 0.58, "RPBE": -0.02}, {"member": "Cs", "r²SCAN+rVV10": 1.76, "HSE06+rVV10": 1.83, "rev-vdW-DF2": 1.42, "RPBE": 0.98}, {"member": "Hf", "note": "In its deepest minimum the guest has taken the site of one Mo, which it has pushed 2.0 Å away. That minimum still counts, as that atom keeps at least half of its bonds. The top is a crossing of two electronic states, and not a smooth saddle. Other functionals would put that crossing elsewhere, so their single points there are probably too low.", "r²SCAN+rVV10": 5.88, "HSE06+rVV10": 6.53, "rev-vdW-DF2": 5.53, "RPBE": 4.67}, {"member": "Ta", "note": "In its deepest minimum the guest has opened a bond of the sheet, and pushed one Mo 1.7 Å from its site. That minimum still counts, as each atom keeps at least half of its bonds. The top is a crossing of two electronic states, and not a smooth saddle. Other functionals would put that crossing elsewhere, so their single points there are probably too low.", "r²SCAN+rVV10": 6.43, "HSE06+rVV10": 7.08, "rev-vdW-DF2": 6.23, "RPBE": 5.27}, {"member": "W", "note": "In its deepest minimum the guest has opened a bond of the sheet, and pushed one Mo 1.7 Å from its site. That minimum still counts, as each atom keeps at least half of its bonds.", "r²SCAN+rVV10": 5.65, "HSE06+rVV10": 6.36, "rev-vdW-DF2": 6.06, "RPBE": 4.78}, {"member": "Re", "note": "In its deepest minimum the guest has opened a bond of the sheet, and pushed one Mo 1.6 Å from its site. That minimum still counts, as each atom keeps at least half of its bonds.", "r²SCAN+rVV10": 5.08, "HSE06+rVV10": 5.43, "rev-vdW-DF2": 5.17, "RPBE": 4.0}, {"member": "Ir", "note": "In its deepest minimum the guest has opened a bond of the sheet, and pushed one Mo 1.6 Å from its site. That minimum still counts, as each atom keeps at least half of its bonds.", "r²SCAN+rVV10": 5.4, "HSE06+rVV10": 5.77, "rev-vdW-DF2": 5.51, "RPBE": 4.19}, {"member": "Pt", "note": "In its deepest minimum the guest has opened a bond of the sheet, and pushed one Mo 1.7 Å from its site. That minimum still counts, as each atom keeps at least half of its bonds.", "r²SCAN+rVV10": 4.12, "HSE06+rVV10": 4.39, "rev-vdW-DF2": 3.9, "RPBE": 2.61}, {"member": "Au", "r²SCAN+rVV10": 1.39, "HSE06+rVV10": 1.25, "rev-vdW-DF2": 1.26, "RPBE": 0.64}, {"member": "Pb", "r²SCAN+rVV10": 1.13, "HSE06+rVV10": 1.19, "rev-vdW-DF2": 1.14, "RPBE": 0.66}, {"member": "Bi", "r²SCAN+rVV10": 0.37, "HSE06+rVV10": 0.47, "rev-vdW-DF2": 0.46, "RPBE": 0.0}], "agreement": {"margin": 0.1, "all methods": {"on_each_member's_sign": {"agree": 34}, "on_each_pair's_order": {"agree": 647, "disagree": 40, "too_close_to_tell": 54}}, "HSE06+rVV10 against r²SCAN+rVV10": {"on_each_member's_sign": {"agree": 39, "disagree": 0}, "on_each_pair's_order": {"agree": 680, "disagree": 13, "too_close_to_tell": 48}, "mean_difference": 0.0941, "mean_absolute_difference_as_percent_of_the_mean_size": 11.7, "mean_absolute_difference_in_changes_between_members_as_percent_of_their_mean_size": 22.8}, "rev-vdW-DF2 against r²SCAN+rVV10": {"on_each_member's_sign": {"agree": 39, "disagree": 0}, "on_each_pair's_order": {"agree": 677, "disagree": 18, "too_close_to_tell": 46}, "mean_difference": 0.0113, "mean_absolute_difference_as_percent_of_the_mean_size": 9.9, "mean_absolute_difference_in_changes_between_members_as_percent_of_their_mean_size": 18.4}, "RPBE against r²SCAN+rVV10": {"on_each_member's_sign": {"agree": 34}, "on_each_pair's_order": {"agree": 672, "disagree": 23, "too_close_to_tell": 46}, "mean_difference": -0.743, "mean_absolute_difference_as_percent_of_the_mean_size": 26.4, "mean_absolute_difference_in_changes_between_members_as_percent_of_their_mean_size": 17.3}}}]}